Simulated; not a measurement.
{"formula": "Y5In2Bi2", "space_group": "Cmce", "property": "magnetic ground state among collinear orders", "method": {"name": "r²SCAN+rVV10", "program": "dft", "known_error": "On metals with no moment on V to Ni or in an f shell in our tests, it told rightly whether a magnet has a net moment or is an antiferromagnet in 4 of 7, gave moments to 7 of 18 that have no magnetic order, and made weak magnets' moments several times too large. Its competing phases and elements may have used any of our builds. Put on one zero, their energies agreed within 0.13 meV per atom in nine of ten, but about one magnetic run in fifty ended in another state."}, "notes": ["The moments are spins alone, and a site's is that within a sphere whose radius is about 0.4 of its atom's shortest bond.", "A label such as Y1 counts that element's sites, in the structure's order.", "The values with spin–orbit coupling rest on a further run, with no atom moved and the spins started along c. All the others leave it out.", "The polarisation is averaged over about 0.1 eV."], "caution": "Some of these results are doubtful; see the notes after them.", "structure": {"cell": {"a": 15.693, "b": 8.171, "c": 8.174}, "sites": [["Y", "4a", 0, 0, 0], ["Y", "16g", 0.1327, 0.1689, 0.333], ["In", "8f", 0, 0.1289, 0.6284], ["Bi", "8d", 0.2053, 0, 0]], "relaxed_in": "r²SCAN+rVV10", "starting_structure": "a calculated one from the Alexandria database"}, "values": {"magnetic_order": "ferromagnetic", "kind_of_order_is_decided_in_this_method": false, "net_moment_μB_per_formula_unit": 0.95, "magnetisation_T": 0.042, "site_moments_μB": {"Y1": 0.12, "Y2": 0.09}, "spin_polarisation_at_fermi_level_percent": 70, "with_spin_orbit": {"net_spin_moment_μB_per_formula_unit": 0.97}, "without_it_on_the_same_k_points": {"net_spin_moment_μB_per_formula_unit": 0.97}, "list_of_orders": [{"order": "parallel spins", "energy_meV_per_magnetic_atom": 0}, {"order": "no moments", "energy_meV_per_magnetic_atom": 6.0}]}, "ground_state": {"method": "r²SCAN+rVV10", "program": "dft", "energy_above_hull_meV_per_atom": 0}, "notes_on_the_results": {"notes": ["By their coarse meshes of k-points, the list's energies can be several meV off.", "The magnetic order is undecided, since a rougher run with opposed spins, which are slight within the atomic spheres, ended near or below parallel spins and wasn't followed up. The values are for the lowest of the other states. DFT often gives a metal weak moments that the real one lacks, so this one's may not be real.", "No state is clearly lower than this one, of those found from eight collinear starts. The list's distances and energies, per Y, are from rougher runs with fewer k-points, on the structure relaxed from parallel spins. With the full k-points, and relaxed only where that promised a gain, the best other state lies 5.8 meV per Y higher. One rougher run, whose opposed spins are slight within the atomic spheres, ended 1.1 meV per Y above parallel spins, and isn't counted among the other states. So parallel spins may lead by less or not at all.", "The minority spin has a gap of 0.36 eV, with the Fermi level within 0.05 eV of its upper edge."]}}